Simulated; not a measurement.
{"formula": "Sb4(P2Se6)3", "space_group": "P2_1/c", "property": "one free layer's structure and bands, and the energy to peel it off the crystal", "method": {"name": "r²SCAN+rVV10, with HSE06 for the gap that is marked so", "program": "dft", "known_error": "In our tests its exfoliation energies lay within the wide scatter of measurements for three crystals and 35% under the one measurement for a fourth, the gaps of 11 monolayers were on average a fifth narrower than tunnelling spectra give on a substrate (which itself narrows them), and the ionisation energies of three dichalcogenides were within 0.15 eV of the usual values on a substrate, so that with the narrow gaps their affinities came out 0.4 to 0.6 eV too large, while wide-gap BN's ionisation energy was 1.5 eV too small. Those tests were all without HSE06."}, "notes": ["Here k is in the reciprocal vectors of the layer's cell.", "The layer's other figures leave out spin–orbit coupling.", "The shortest contact between the crystal's layers is Se–Se.", "The layer was relaxed with about 14 Å of vacuum between its images, keeping its symmetry, and wasn't tested for distortions or unstable vibrations. Its cell is converged to about 0.3% by its stress, with any steps made between relaxations in fixed cells.", "The space group and the ground state are the bulk crystal's, as are the sizes of the errors in the later notes, though their warnings about the method hold for the layer too.", "The remaining notes are on the crystal's structure and ground state.", "The gap in r²SCAN+rVV10 is typically 20 to 30% too narrow, by our tests."], "caution": "Some of these results are doubtful; see the notes after them.", "structure": {"free_layer": {"layer_group_in_its_standard_setting": "p-1", "cell": {"a": 7.518, "b": 9.656, "gamma": 88.6}, "columns": ["element", "x", "y", "height_Å"], "atoms": [["Sb", 0.0995, 0.6925, -3.198], ["Sb", 0.7929, 0.252, -2.906], ["Sb", 0.2071, 0.748, 2.906], ["Sb", 0.9005, 0.3075, 3.198], ["P", 0.3639, 0.4334, -3.873], ["P", 0.5802, 0.5627, -2.984], ["P", 0.9552, 0.965, -1.017], ["P", 0.0448, 0.035, 1.017], ["P", 0.4198, 0.4373, 2.984], ["P", 0.6361, 0.5666, 3.873], ["Se", 0.2599, 0.5415, -5.572], ["Se", 0.7855, 0.5594, -4.499], ["Se", 0.4761, 0.2243, -4.21], ["Se", 0.1422, 0.035, -2.473], ["Se", 0.4489, 0.758, -2.434], ["Se", 0.1668, 0.4413, -2.201], ["Se", 0.6843, 0.0613, -1.22], ["Se", 0.664, 0.435, -1.217], ["Se", 0.9315, 0.739, -0.78], ["Se", 0.0685, 0.261, 0.78], ["Se", 0.336, 0.565, 1.217], ["Se", 0.3157, 0.9387, 1.22], ["Se", 0.8332, 0.5587, 2.201], ["Se", 0.5511, 0.242, 2.434], ["Se", 0.8578, 0.965, 2.473], ["Se", 0.5239, 0.7757, 4.21], ["Se", 0.2145, 0.4406, 4.499], ["Se", 0.7401, 0.4585, 5.572]], "relaxed_in": "r²SCAN+rVV10"}, "bulk_crystal": {"cell": {"a": 9.553, "b": 7.49, "c": 22.884, "beta": 113.64}, "sites": [["Sb", "4e", 0.0531, 0.0906, 0.343], ["Sb", "4e", 0.3896, 0.2129, 0.6422], ["P", "4e", 0.0752, 0.0704, 0.1439], ["P", "4e", 0.2472, 0.6491, 0.6856], ["P", "4e", 0.4229, 0.5477, 0.9513], ["Se", "4e", 0.1255, 0.1526, 0.0608], ["Se", "4e", 0.1483, 0.0537, 0.8811], ["Se", "4e", 0.1491, 0.2258, 0.7176], ["Se", "4e", 0.1578, 0.6498, 0.1077], ["Se", "4e", 0.1985, 0.5766, 0.9575], ["Se", "4e", 0.2242, 0.7487, 0.2698], ["Se", "4e", 0.4327, 0.1423, 0.3829], ["Se", "4e", 0.4739, 0.5356, 0.7025], ["Se", "4e", 0.4823, 0.1834, 0.053]], "relaxed_in": "r²SCAN+rVV10", "starting_structure": "a calculated one from the Materials Project"}}, "values": {"exfoliation_energy_meV_per_Å2": 29.5, "exfoliation_energy_meV_per_atom": 75, "layer_band_gap_eV": 1.9, "layer_gap_is_direct": null, "layer_least_direct_gap_eV": 1.91, "layer_least_direct_gap_at": "Γ", "layer_band_gap_hse06_eV": 2.33, "layer_band_gap_with_spin_orbit_eV": 1.86, "layer_ionisation_energy_eV": 5.85, "layer_electron_affinity_eV": 3.94, "layer_magnetic_order": "none", "layer_thickness_between_outermost_nuclei_Å": 11.14, "layer_strain_when_freed_percent": {"least": -0.6, "greatest": 2.0}, "layer_spacing_in_the_crystal_Å": 10.48, "shortest_contact_between_layers_Å": 3.43}, "ground_state": {"method": "r²SCAN+rVV10", "program": "dft", "energy_above_hull_meV_per_atom": 0, "magnetic_order": "none"}, "notes_on_the_results": {"notes": ["The layer's gap comes out indirect, with its valence top at k = (0.5, 0) and its conduction bottom at Γ, but by under 0.1 eV, too little for the method to settle.", "In HSE06, by the DFT code, at the same positions and without spin–orbit coupling, the layer's gap is 2.33 eV, direct or nearly so. The crystal's gap in HSE06 is 2.07 eV.", "In the DFT code's r²SCAN+rVV10, the layer's gap is 1.86 eV with spin–orbit coupling and 1.90 eV without."]}, "run_times": {"this_property": ["r²SCAN+rVV10 single point, 8 runs: from 14 s (28 atoms, 6 k-points, cell with vacuum) to 50 s (56 atoms, 18 k-points) on 16 vCPUs (AMD EPYC), summing to 4.0 min.", "r²SCAN+rVV10 relaxation in a fixed cell, 5 runs (28 atoms, 9 k-points, cell with vacuum): from 31 s (5 steps) to 40 s (8 steps) on 16 vCPUs (AMD EPYC), summing to 2.9 min.", "r²SCAN+rVV10 single point with band energies, 4 runs (28 atoms, 9 k-points, cell with vacuum): from 59 s (bands at 30 k-points) to 76 s (bands at 40 k-points) on 16 vCPUs (AMD EPYC), summing to 4.5 min.", "HSE06 single point with band energies (28 atoms, 4 k-points, bands at 3 k-points, cell with vacuum): 78 s on 32 vCPUs (AMD EPYC).", "HSE06 single point with band energies (56 atoms, 4 k-points, bands at 3 k-points): 81 s on 32 vCPUs (AMD EPYC).", "r²SCAN+rVV10+SOC single point with band energies (28 atoms, 6 k-points, bands at 12 k-points, cell with vacuum): 2.0 min on 16 vCPUs (Intel Xeon).", "Together these used 5.0 vCPU-hours."]}}